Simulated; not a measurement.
{"formula": "SrZrO3", "space_group": "Cmcm", "property": "electronic permittivity and Born charges", "method": {"name": "HSE06 perturbation theory, with the ions held, on the structure from r²SCAN", "program": "dft", "known_error": "In our tests of HSE06 on 19 crystals without moments, the electronic permittivity was typically 2% from the measured one, and at worst 35% too low."}, "notes": ["The indices and the reflectance, at normal incidence, hold well below the gap and above the vibrations, and the polarisability is by Clausius and Mossotti's relation. A single permittivity is a mean over directions, and the single index and the reflectance follow from the mean electronic permittivity. The principal indices are listed lowest first, and the birefringence is their spread.", "Tensors have x along a and y in the plane of a and b, and a Born tensor is that of the atom at its site's listed position, with a row for each direction of the field. An element's sites are numbered in the structure's order.", "The remaining notes are on the crystal's structure and ground state.", "A real form can lie above another if it is made at high pressure or temperature. DFT can also misrank two forms, as r²SCAN puts rutile above anatase, and hcp Co above bcc.", "The gap in r²SCAN is typically 20 to 30% too narrow, by our tests."], "caution": "Some of these results are doubtful; see the notes after them.", "structure": {"cell": {"a": 8.176, "b": 8.267, "c": 8.24}, "sites": [["Sr", "4c", 0, 0.0062, 0.25], ["Sr", "4c", 0, 0.5115, 0.25], ["Zr", "8d", 0.25, 0.25, 0], ["O", "8e", 0.2091, 0, 0], ["O", "8f", 0, 0.2879, 0.0446], ["O", "8g", 0.2033, 0.7453, 0.25]], "relaxed_in": "r²SCAN", "starting_structure": "a calculated one from the Materials Project"}, "values": {"electronic_permittivity": 4.01, "refractive_index": 2.0, "principal_refractive_indices": [1.998, 2.001, 2.013], "birefringence": 0.015, "reflectance_below_the_gap": 0.112, "electronic_polarisability_Å3_per_formula_unit": 8.33, "electronic_permittivity_tensor": [[3.99, 0, 0], [0, 4.05, 0], [0, 0, 4.0]], "born_charges_e": [{"site": "Sr1", "mean": 2.51, "tensor": [[2.54, 0, 0], [0, 2.41, 0], [0, 0, 2.56]]}, {"site": "Sr2", "mean": 2.5, "tensor": [[2.28, 0, 0], [0, 2.77, 0], [0, 0, 2.45]]}, {"site": "Zr", "mean": 5.75, "tensor": [[5.75, -0.23, -0.27], [0.28, 5.77, -0.01], [0.36, -0.01, 5.73]]}, {"site": "O1", "mean": -2.76, "tensor": [[-1.85, 0, 0], [0, -4.56, -0.03], [0, -0.01, -1.86]]}, {"site": "O2", "mean": -2.75, "tensor": [[-4.45, 0, 0], [0, -1.92, -0.09], [0, -0.1, -1.88]]}, {"site": "O3", "mean": -2.75, "tensor": [[-1.86, -0.06, 0], [-0.01, -1.88, 0], [0, 0, -4.5]]}]}, "ground_state": {"method": "r²SCAN", "program": "dft", "energy_above_hull_meV_per_atom": 7, "magnetic_order": "none"}, "notes_on_the_results": {"notes": ["The field's k-mesh was a little too coarse. So the response is corrected by two thirds of the change that r²SCAN shows from that mesh to a converged one, since HSE06's electronic permittivity changed by about that share in our tests. Uncorrected, its mean is 3.96.", "The structure's stability wasn't tested in HSE06. In r²SCAN a vibration at Γ is imaginary, at 81i cm⁻¹.", "The remaining notes are on the crystal's structure and ground state.", "The crystal lies 7 meV per atom above another structure of this formula, a measured one (COD 1528398) in space group Pnma."]}, "run_times": {"this_property": ["HSE06 single point (20 atoms, 8 k-points): 14 s on 16 vCPUs (AMD EPYC).", "HSE06 DFPT permittivity and Born charges with their ground state (20 atoms, 8 k-points): 5.7 min on 16 vCPUs (AMD EPYC).", "r²SCAN DFPT permittivity and Born charges with their ground state (20 atoms, 8 k-points): 1.9 min on 4 vCPUs (Intel Xeon).", "r²SCAN DFPT permittivity and Born charges with their ground state (20 atoms, 32 k-points, 144-point k-mesh for the field's response in a reduced basis): 87 s on 16 vCPUs (AMD EPYC).", "Together these used 2.1 vCPU-hours."]}}